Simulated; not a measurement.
{"formula": "C5H11MnNO6", "space_group": "Cc", "property": "surface energy and band edges", "of": {"face": "(1 0 0)", "terminations": ["H, with O at 0.39 Å beneath it as cut", "2 O, with CH at 0.23 Å beneath it as cut"]}, "method": {"name": "r²SCAN+U+rVV10 (U = 1.7 eV on Mn) on a slab", "program": "dft"}, "notes": ["The cut breaks 2.8 Mn–O (2.18 Å) bonds per nm², for the two new faces together.", "The slab's two sides differ, so its energy and stress are their means, and any pair of numbers is in the order of the terminations.", "With a U, the d or f electrons at a face may have several states, and no other was sought.", "The slab is bare and stoichiometric. A learned potential (PET-OMat) chose its cut.", "The remaining notes are on the crystal's structure and ground state.", "In our tests on oxides of divalent Mn or Ni, the gap in r²SCAN with a U was mostly too narrow, by up to 1.8 eV.", "r²SCAN+U+rVV10 can choose the wrong magnetic order, or give one to a crystal that really has none."], "caution": "Some of these results are doubtful; see the notes after them.", "structure": {"cell": {"a": 14.338, "b": 8.313, "c": 8.728, "beta": 121.8}, "sites": [["N", "4a", 0.0039, 0.1976, 0.0073], ["H", "4a", 0.0116, 0.3926, 0.8612], ["H", "4a", 0.0631, 0.2072, 0.8339], ["H", "4a", 0.0535, 0.336, 0.5186], ["H", "4a", 0.114, 0.3622, 0.199], ["H", "4a", 0.1129, 0.1676, 0.2863], ["H", "4a", 0.1766, 0.1968, 0.1595], ["H", "4a", 0.2701, 0.0425, 1.0295], ["H", "4a", 0.2964, 0.4369, 0.4468], ["H", "4a", 0.4179, 0.2626, 0.2275], ["H", "4a", 0.4418, 0.2531, 0.5212], ["H", "4a", 0.4914, 0.4265, 0.49], ["Mn", "4a", 0.3025, 0.2514, 0.7679], ["C", "4a", 0.0544, 0.2031, 0.5201], ["C", "4a", 0.1094, 0.2331, 0.1755], ["C", "4a", 0.2655, 0.4752, 0.005], ["C", "4a", 0.3298, 0.0281, 0.514], ["C", "4a", 0.4984, 0.2368, 0.3451], ["O", "4a", 0.1448, 0.1317, 0.6037], ["O", "4a", 0.2515, 0.3331, 0.948], ["O", "4a", 0.2467, 0.4752, 0.622], ["O", "4a", 0.3572, 0.1644, 0.5899], ["O", "4a", 0.3663, 0.03, 0.9237], ["O", "4a", 0.4629, 0.3682, 0.9358]], "relaxed_in": "r²SCAN+U+rVV10 (U = 1.7 eV on Mn)", "starting_structure": "a measured one from the Crystallography Open Database", "slab": {"atoms": 144, "thickness_A": 18.3, "surface_cell": {"a": 8.31, "b": 8.73, "gamma": 90.0}}}, "values": {"mean_surface_energy_J_per_m2": null, "ionisation_energy_eV": null, "electron_affinity_eV": null}, "ground_state": {"method": "r²SCAN+U+rVV10", "program": "dft", "energy_above_hull_meV_per_atom": 120, "magnetic_order": "antiferromagnetic"}, "notes_on_the_results": {"notes": ["As cut, the slab has an electric field inside, from a polar cut or from charge that passes between its sides, and it wasn't relaxed. Another termination of this face needn't have one. Such a field tilts a slab's levels, and makes its energy depend on its thickness. So its figures are unreliable, and none is given as a value.", "The remaining notes are on the crystal's structure and ground state.", "In rougher runs, whose k-points may differ, another magnetic order lies only 2.3 meV per Mn above the one that is given, and has a gap in r²SCAN+U+rVV10 that is about 0.4 eV narrower."], "on_the_method": {"known_error": "None applies, since it gives no value."}}, "run_times": {"this_property": ["The learned potential PET-OMat, first guess at the structure, which DFT may not use (48 atoms): 16 s on 4 vCPUs (AMD EPYC).", "The learned potential PET-OMat, screening and relaxations of candidate slabs, 8 runs: from 12 s (at most 96 atoms) to 18 min (at most 200 atoms, 7 faces) on 16 vCPUs, summing to 65 min.", "r²SCAN+U+rVV10 single point, 20 runs (spin-polarised): from 15 s (48 atoms, 36 k-points) to 28 min (144 atoms, 49 k-points, cell with vacuum) on 16 vCPUs (AMD EPYC), summing to 76 min.", "r²SCAN+U+rVV10 single point with band energies (48 atoms, 16 k-points, bands at 1 k-point, spin-polarised): 14 s on 16 vCPUs (AMD EPYC).", "HSE06 single point with band energies (48 atoms, 16 k-points, bands at 3 k-points, spin-polarised): 75 s on 16 vCPUs (AMD EPYC).", "Together these used 38 vCPU-hours.", "These runs were for 9 cuts of its faces together."]}}